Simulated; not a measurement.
{"formula": "AlHCl4", "space_group": "C2/c", "property": "refractive index and optical absorption", "method": {"name": "r²SCAN+rVV10 by independent particles, moved to HSE06's gap, without excitons, local fields, phonons or spin–orbit coupling", "program": "dft", "known_error": "In our tests on 54 crystals with direct gaps over 1.2 eV, it missed the refractive index measured below the gap by 3% on average, while Abbe numbers were about a quarter too high, and absorption near the edge was often only half the measured."}, "notes": ["Local fields would lower the index and the absorption most for light polarised perpendicular to its layers. In our tests on four layered semiconductors, that index less the one within the layers was 0.2 to 0.6 too high, so a large birefringence may be half the real one, and a small one many times too small or of the wrong sign.", "The onsets rest on HSE06's gap, which is too narrow in such halides, and leave out excitons, which lower a real edge and so take back part of that error. In our tests on five, that gap lay from 1.5 eV under the measured edge of absorption to 0.3 above it.", "The remaining notes are on the crystal's structure and ground state.", "The gap of a halide in r²SCAN+rVV10 is typically 25 to 35% too narrow, by our tests."], "values": {"refractive_index_at_long_wavelengths": 1.7, "electronic_permittivity": 2.88, "refractive_index_at_589_nm": 1.72, "refractive_index_at_589_nm_by_polarisation": {"along b": 1.66, "at 26° from c": 1.67, "at 30° from a": 1.82}, "birefringence_at_long_wavelengths": 0.152, "birefringence_at_589_nm": 0.161, "abbe_number": 48, "onset_of_direct_absorption_at_1_per_μm_eV": 6.91, "onset_above_band_gap_eV": 0.16, "onset_of_direct_absorption_at_10_per_μm_eV": 7.33, "direct_absorption_at_589_nm_per_μm": 0, "efficiency_of_an_ideal_solar_cell_0.5_μm_thick_by_direct_absorption_percent": 0.0}, "structure": {"cell": {"a": 5.587, "b": 16.635, "c": 5.945, "beta": 94.29}, "sites": [["Al", "4e", 0, 0.0522, 0.25], ["H", "4e", 0, 0.6446, 0.25], ["Cl", "8f", 0.2291, 0.0484, 0.5875], ["Cl", "8f", 0.2481, 0.1515, 0.1196]], "relaxed_in": "r²SCAN+rVV10", "starting_structure": "a calculated one from the Alexandria database"}, "ground_state": {"method": "r²SCAN+rVV10", "program": "dft", "energy_above_hull_meV_per_atom": 61, "magnetic_order": "none"}, "notes_on_the_results": {"notes": ["Every transition is moved up by 0.80 eV, which makes the least direct gap 6.76 eV, as in HSE06. That is also its band gap, to within 0.02 eV.", "The transition across r²SCAN+rVV10's least direct gap, at Γ, is forbidden or nearly so: its Kane energy 2|p|²/m is under 0.01 eV. The first transition at that point whose mean Kane energy is 1 eV or more lies 0.14 eV higher.", "Some polarisation reaches 1 per μm at 6.88 eV, and at 7.12 eV all of them do, a spread of 0.24 eV. The first polarisation lies at 33° from c and the last at 25° from c, 8° apart.", "Up to 14 eV, the mean ε₂, smoothed by 0.1 eV, has peaks of 4.9 at 8.8 eV, 3.9 at 9.4 eV and 6.0 at 10.5 eV."]}, "run_times": {"this_property": ["HSE06 single point with band energies (12 atoms, 36 k-points, bands at 7 k-points): 7 s on 16 vCPUs (AMD EPYC).", "r²SCAN+rVV10 single point with independent-particle optics (12 atoms, 60 k-points, 88 bands, k·p interpolation between the k-points): 63 s on 4 vCPUs (Intel Xeon).", "r²SCAN+rVV10 single point with independent-particle optics (12 atoms, 60 k-points, 1 k-point for the optics, 34 empty bands): 31 s on 4 vCPUs (Intel Xeon).", "Together these used 8.1 vCPU-minutes."]}}